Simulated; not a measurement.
{"formula": "Rb2KAlF6", "space_group": "Fm-3m", "property": "band gap under pressure", "method": {"name": "r²SCAN, from cells of slightly less and more volume with the shape and atoms relaxed, at 0 K", "program": "dft", "known_error": "In our tests of r²SCAN on nine mostly stiff crystals without moments, the gap's dE/d ln V was on average 1.0 eV from the measured one and its dE/dP 7 meV per GPa, though a soft crystal's error per GPa can be many times that."}, "notes": ["The remaining notes are on the crystal's structure and ground state.", "The gap of a halide in r²SCAN is typically 25 to 35% too narrow, by our tests."], "structure": {"cell": {"a": 8.654}, "sites": [["Rb", "8c", 0.25, 0.25, 0.25], ["K", "4a", 0, 0, 0], ["Al", "4b", 0.5, 0.5, 0.5], ["F", "24e", 0.2902, 0, 0]], "relaxed_in": "r²SCAN", "starting_structure": "a calculated one from the Materials Project"}, "values": {"gap_slope_with_pressure_meV_per_GPa": 149, "gap_slope_with_log_volume_eV": -6.77, "least_direct_gap_slope_with_log_volume_eV": -6.77, "hydrostatic_bulk_modulus_GPa": 45.3}, "ground_state": {"method": "r²SCAN", "program": "dft", "energy_above_hull_meV_per_atom": 0, "band_gap_eV": 7.62, "magnetic_order": "none"}, "notes_on_the_results": {"notes": ["With 2% less and more volume (steps of 0.02 in ln V), and the shape and atoms relaxed, the pressure changes by +0.96 and −0.86 GPa, which is a bulk modulus of 45.3 GPa.", "The r²SCAN gap changes by +137 meV when squeezed and by −134 meV when stretched, so dE/d ln V is −6.77 eV and dE/dP is 149.5 meV per GPa.", "The gap stays direct, so the least direct gap has nearly the same slope."]}, "run_times": {"this_property": ["r²SCAN relaxation in a fixed cell, 3 runs (10 atoms, 6×6×6 k-mesh, 3 steps): 13 to 17 s each on 4 vCPUs (Intel Xeon), summing to 45 s.", "r²SCAN single point with band energies, 3 runs (10 atoms, 4×4×4 k-mesh, bands at 22 k-points): 9 s each on 4 vCPUs (Intel Xeon), summing to 27 s.", "Together these used 4.8 vCPU-minutes."]}}